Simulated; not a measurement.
{"formula": "Fr2AgF4", "space_group": "Cmce", "property": "electric field gradients and quadrupole couplings", "method": {"name": "r²SCAN", "program": "dft", "known_error": "In our tests on 74 crystals, none a known magnet or with a U, 83 quadrupole couplings lay typically 10% from the measured ones, but small ones can be far off, and in four salts with nearly degenerate d orbitals Fe's Mössbauer splittings were mostly 1.6 to 3 times too large."}, "notes": ["The gradients are for atoms at rest. Vzz is the tensor's principal value of largest size. A site's number counts its element's sites in the structure's order.", "We haven't compared a gradient at Fr with measurement, so the known error doesn't cover it.", "The gradients are those of the magnetic state, whose order, uneven filling of the orbitals or slight distortion can give a site a gradient or an asymmetry that the structure's symmetry forbids. Where it makes a site's atoms differ, the largest is given.", "The values leave out spin–orbit coupling.", "The remaining notes are on the crystal's structure and ground state.", "Nearly all the compounds of Fr from which the hull is built are copies of like elements' compounds, so a missing competing phase is likelier than usual.", "r²SCAN can choose the wrong magnetic order, or give one to a crystal that really has none."], "caution": "The crystal's structure or ground state is in some doubt; see the notes after the results.", "structure": {"cell": {"a": 14.652, "b": 6.524, "c": 6.524}, "sites": [["Fr", "8d", 0.3562, 0, 0], ["Ag", "4a", 0, 0, 0], ["F", "8d", 0.1452, 0, 0], ["F", "8f", 0, 0.2285, 0.2285]], "relaxed_in": "r²SCAN", "starting_structure": "a guess, made by putting other elements into another crystal's structure, with its cell estimated from like compounds, by learned potentials and a fit to DFT's volumes"}, "values": {"sites": {"Fr": {"Vzz_1e21_V_per_m2": -1.43, "asymmetry": 0.01}, "Ag": {"Vzz_1e21_V_per_m2": -10.5, "asymmetry": 0.06, "Vzz_axis": "at 90° to its shortest bond (to F)"}, "F1": {"Vzz_1e21_V_per_m2": 9.98, "asymmetry": 0.04}, "F2": {"Vzz_1e21_V_per_m2": 11.7, "asymmetry": 0.06}}}, "ground_state": {"method": "r²SCAN", "program": "dft", "energy_above_hull_meV_per_atom": 0, "magnetic_order": "ferromagnetic", "kind_of_order_is_decided_in_this_method": false}, "notes_on_the_results": {"notes": ["Among the atoms of Ag, Vzz lies along 2 different directions.", "By Löwdin's projections, Ag's d orbitals hold 9.40 electrons, and dxy + dx²−y² − (dxz + dyz)/2 − dz² is −0.48, with z along the axis of Vzz. These counts move charge from anions to cations, so they compare only between sites with like neighbours, and to about 0.03 electron. A positive imbalance makes Vzz more positive, but uneven p orbitals, which aren't counted, often outweigh it.", "The remaining notes are on the crystal's structure and ground state.", "The magnetic order is undecided, since the lowest states are too close to rank with confidence.", "Without a U, the gap in r²SCAN of a compound with moments on an open d shell can be several times too narrow."]}, "run_times": {"this_property": ["r²SCAN single point with electric field gradients (14 atoms, 128 k-points, spin-polarised): 13 s on 16 vCPUs (AMD EPYC).", "r²SCAN single point (14 atoms, 128 k-points, spin-polarised): 28 s on 16 vCPUs (Intel Xeon).", "Together these used 11 vCPU-minutes."]}}